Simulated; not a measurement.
{"conductor": "Ti (hcp)", "boundary": "(31-44) twin boundary", "disorientation_deg": 68, "series": ["The resistance of grain boundaries in Ti (hcp): twins by 180° about the boundary's normal", "The resistance of the (31-44) twin boundary in hcp conductors"], "method": "Landauer transmission at zero bias between two semi-infinite perfect crystals, from plane-wave PAW DFT in our DFT code, in r²SCAN, PBEsol and LDA, all on one structure. The junction's potential comes from a slab of 162 atoms, with about 15 Å or more of each crystal, k-points that span 38 Å or more, a Gaussian smearing of 0.1 eV and no search for lower electronic states. Each crystal's potential comes from a bulk run of its own. The plane waves fade out smoothly around 360 eV in r²SCAN, 330 eV in PBEsol and 360 eV in LDA. The conductance per area, G, is averaged over the electrons' energies at 300 K, with the atoms at rest, and is summed over 419 inequivalent k-points in r²SCAN, which the program refined. With G₁ and G₂ the perfect crystals' ballistic conductances, the specific resistance is 1/G − (1/G₁ + 1/G₂)/2, a formula that takes the arriving electrons' directions to be randomised. G is both spins' sum, as if they mixed freely in the crystals. 1 fΩ m² is 10⁻¹⁵ Ω m². In r²SCAN, PBEsol and LDA we left out the program's second self-consistent run, at 300 K and on refined k-points.", "structure_found_by": "The clean boundary is flat, ordered and at 0 K. 6,798 trials on interatomic potentials, ranked by the learned potential PET-MAD, proposed its forms. r²SCAN relaxed the best in a periodic bicrystal, whose boundaries are about 13 Å apart, and this is the lowest that ended soundly, or the simplest that ties with it. It was then set between two perfect crystals at r²SCAN's lattice, which were held at the offset of that bicrystal's grains, and r²SCAN relaxed the 19 Å between them again, in a slab with about 7 Å or more of each.", "tests": "On 15 ordered grain boundaries in 11 conductors, 25 Å of each crystal in the slab changed the resistance by at most 0.5%. Relaxing a region about 10 Å thicker around each of those boundaries changed its resistance by at most 2%. As a second code, SIESTA with TBtrans repeated 200 of our smaller ordered boundaries in PBEsol, on the same structures and by the same formula. Of those, 95 had a guest, and 183 were drawn at random. It gave no result on 2 more. Our DFT code's whole resistance differed from SIESTA's by a median 1.3%, and by at most 20%.", "lab_check": "This method missed its lab check. As a share of what measured polycrystals show for each boundary crossed, which is itself uncertain by up to twofold, the median resistance of clean coincidence boundaries was about 90% in Al, 20% in Cu and 20% in Ni. Against less certain measurements it was about 50% in Au and 80% in Mo. Aluminium's coherent twin resisted 9 times as much as in its one measurement, in each of two programs. Earlier studies by this method missed too, as real boundaries in bulk metals resisted more than the calculated ones.", "doubts": ["Some of these results are doubtful; see the notes after them."], "results": {"r²SCAN": {"specific_resistance_fOhm_m2": 2.51, "conductance_per_fOhm_m2": 0.2431, "perfect_crystal's_ballistic_conductance_per_fOhm_m2": 0.623, "percent_of_channels_reflected": 61.0, "specific_resistance_by_spin_fOhm_m2": {"up": 4.65, "down": 5.41}, "program's_estimate_of_the_k_sum's_error_in_the_conductance_percent": 0.7}, "PBEsol": {"specific_resistance_fOhm_m2": 2.28, "conductance_per_fOhm_m2": 0.2614, "perfect_crystal's_ballistic_conductance_per_fOhm_m2": 0.646, "percent_of_channels_reflected": 59.5, "specific_resistance_by_spin_fOhm_m2": {"up": 4.55, "down": 4.55}, "program's_estimate_of_the_k_sum's_error_in_the_conductance_percent": 0.9}, "LDA": {"specific_resistance_fOhm_m2": 2.25, "conductance_per_fOhm_m2": 0.2642, "perfect_crystal's_ballistic_conductance_per_fOhm_m2": 0.652, "percent_of_channels_reflected": 59.5, "specific_resistance_by_spin_fOhm_m2": {"up": 4.5, "down": 4.5}, "program's_estimate_of_the_k_sum's_error_in_the_conductance_percent": 0.9}}, "range_across_methods_as_percent_of_their_mean": 11.0, "resistivity_that_one_such_boundary_across_a_line_every_10_nm_would_add_uOhm_cm": {"r²SCAN": 25.1, "PBEsol": 22.8, "LDA": 22.5}, "copper_calculated_likewise": {"boundary": "Σ5 (210)[001] symmetric tilt boundary", "specific_resistance_fOhm_m2": {"r²SCAN": 0.142, "PBEsol": 0.14, "LAK": 0.146}, "this_boundary's_over_that": {"r²SCAN": 18, "PBEsol": 16}}, "the_boundary": {"about": "In r²SCAN, for the clean boundary in the periodic bicrystal. A bond joins atoms within 3.52 Å. An atom is disturbed if its neighbours lie, as a root mean square, over a tenth of the shortest bond from their places in either grain. The grains are distorted even in their middles, so the bicrystal's two boundaries interact. ", "lattice_constants_A": [2.936, 2.936, 4.638], "energy_J_m2": 0.816, "excess_volume_A3_per_A2": 0.07, "repeat's_area_A2": 57.5, "the_boundary's_plane_is": "no mirror or glide plane", "disturbed_atoms_per_nm2": 36.5, "net_bonds_missing_per_nm2": 3.5, "shortest_distances_A": {"bicrystal": {"Ti–Ti": 2.51}, "bulk": {"Ti–Ti": 2.87}}}, "its_electrons": {"method": "r²SCAN", "percent_reflected_at_0.15_eV_below_the_Fermi_level_at_it_and_0.15_eV_above": [59, 61, 63], "least_and_most_moment_muB": {"Ti": [-0.63, 0.48]}}, "structure": {"repeat_in_the_plane_A": [[5.4893, 0.0, 0.0], [1.57, 10.4678, 0.0]], "lower_crystal": {"fills_the_heights_below_A": 3.369, "vectors_A": [[-5.4893, 0.0, 0.0], [-1.57, -10.4678, 0.0], [0.785, 2.7639, 0.6025]], "atoms_A": [["Ti", 8.706, 10.322, 4.976], ["Ti", 6.746, 8.969, 6.582]]}, "atoms_between_A": [["Ti", 4.387, 5.609, 3.585], ["Ti", 1.637, 4.783, 3.78], ["Ti", 5.17, 8.379, 4.157], ["Ti", 2.422, 7.558, 4.337], ["Ti", 4.39, 0.671, 4.782], ["Ti", 3.205, 10.315, 5.003], ["Ti", 5.176, 3.441, 5.405], ["Ti", 2.438, 2.607, 5.551], ["Ti", 5.973, 6.218, 5.984], ["Ti", 3.205, 5.393, 6.218], ["Ti", 6.718, 8.921, 6.553], ["Ti", 3.956, 8.122, 6.729], ["Ti", 0.477, 1.271, 7.217], ["Ti", 3.205, 0.481, 7.418], ["Ti", 1.303, 3.985, 7.774], ["Ti", 4.028, 3.151, 8.017], ["Ti", 2.053, 6.817, 8.549], ["Ti", 4.809, 5.941, 8.541], ["Ti", 2.793, 9.534, 8.861], ["Ti", 5.484, 8.706, 9.097], ["Ti", 1.977, 1.887, 9.774], ["Ti", 4.732, 0.991, 9.831], ["Ti", 2.882, 4.621, 10.108], ["Ti", 5.62, 3.968, 10.332], ["Ti", 3.671, 7.215, 10.975], ["Ti", 1.524, 9.22, 11.219], ["Ti", 6.384, 6.467, 11.28], ["Ti", 4.297, 9.952, 11.343], ["Ti", 4.163, 2.511, 12.062], ["Ti", 1.882, 4.082, 12.478], ["Ti", 1.405, 1.449, 12.632], ["Ti", 4.414, 5.302, 13.185], ["Ti", 4.535, 0.118, 13.252], ["Ti", 5.242, 8.0, 13.355], ["Ti", 2.649, 8.766, 13.474], ["Ti", 1.746, 6.25, 14.107], ["Ti", 3.327, 2.758, 14.559], ["Ti", 0.561, 3.328, 14.669], ["Ti", 4.092, 10.445, 15.086], ["Ti", 5.346, 0.825, 15.527], ["Ti", 3.63, 7.608, 15.775], ["Ti", 6.377, 8.53, 15.803], ["Ti", 2.613, 4.769, 16.246], ["Ti", 5.371, 5.603, 16.262], ["Ti", 1.919, 2.097, 16.948], ["Ti", 4.638, 2.934, 17.154], ["Ti", 2.668, 9.77, 17.558], ["Ti", 3.815, 0.069, 17.715], ["Ti", 1.86, 6.996, 18.008], ["Ti", 4.658, 7.844, 18.351], ["Ti", 1.103, 4.318, 18.685], ["Ti", 3.85, 5.129, 18.831], ["Ti", 0.289, 1.482, 19.312], ["Ti", 3.031, 2.328, 19.532], ["Ti", 6.614, 9.199, 19.937], ["Ti", 3.861, 10.042, 20.122], ["Ti", 5.798, 6.43, 20.529], ["Ti", 3.054, 7.242, 20.673], ["Ti", 5.02, 3.683, 21.077], ["Ti", 2.28, 4.505, 21.317], ["Ti", 4.232, 0.923, 21.73], ["Ti", 1.48, 1.737, 21.919]], "upper_crystal": {"fills_the_heights_above_A": 22.118, "vectors_A": [[5.4893, 0.0, 0.0], [1.57, 10.4678, 0.0], [-0.785, -2.7639, 0.6025]], "atoms_A": [["Ti", -1.646, 0.146, 17.699], ["Ti", 0.313, 1.499, 19.306]]}}, "notes_on_the_results": {"doubts": ["In r²SCAN, PBEsol and LDA: the program warned of uncompensated moments.", "In PBEsol and LDA: the program warned of lost moment."]}, "run_times": ["r²SCAN relaxation between two leads, in our DFT code (108 atoms): 73 s on one H100.", "r²SCAN transmission in our DFT code (162 atoms): 479 s on one H100.", "PBEsol transmission in our DFT code (162 atoms): 413 s on one H100.", "LDA transmission in our DFT code (162 atoms): 378 s on one H100."]}